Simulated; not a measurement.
{"formula": "ScZrCo4", "space_group": "F-43m", "property": "Bader charges", "method": {"name": "r²SCAN, with Bader's analysis of the density", "program": "our DFT code", "known_error": "In our tests on over 100 crystals, our DFT code's and VASP's mean charges of an element differed by 0.01 e in the median, and by about 0.3 e at most, in perchlorates, where our DFT code's match a calculation with all the electrons."}, "notes": ["A Bader charge is not an oxidation state: in a salt it's usually smaller, and in an alloy it also counts how the atoms share the space.", "Our own script averages the atoms' charges, and gives any maximum of the density on a bond between two like atoms of a non-metal or metalloid to those atoms.", "Electrons between the atoms, as in an electride, count as an atom's unless the density has a maximum there.", "The remaining notes are on the crystal's structure and ground state.", "r²SCAN puts the magnetic metals Cr, Fe and Co too low in energy beside many of their compounds, so one that has been made can seem unstable, most of all where that element is among its competing phases.", "r²SCAN can give a metal moments that are too large, or that the real one lacks, and can choose the wrong order."], "values": {"mean_charges_e": {"Sc": 1.47, "Zr": 1.4, "Co": -0.72}, "mean_basin_volumes_Å3": {"Sc": 10.4, "Zr": 14.1, "Co": 14.5}}, "structure": {"cell": {"a": 6.907}, "sites": [["Sc", "4a", 0, 0, 0], ["Zr", "4c", 0.25, 0.25, 0.25], ["Co", "16e", 0.6251, 0.6251, 0.6251]], "relaxed_in": "r²SCAN", "starting_structure": "a calculated one from the Alexandria database"}, "ground_state": {"method": "r²SCAN", "program": "our DFT code", "energy_above_hull_meV_per_atom": 14, "magnetic_order": "ferromagnetic"}, "run_times": {"this_property": ["Our DFT code, r²SCAN single point with Bader charges (6 atoms, 10×10×10 k-mesh, spin-polarised): 59 s on 4 vCPUs (AMD EPYC)."]}}